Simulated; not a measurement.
{"series": "Ions by the loss of Et from SnEt2Clₙ, in the gas", "what_changes": "the number of Cl ligands, n", "about": "These values are gathered from the members' own records, and the series may have further members that aren't given here. A pair of members is compared in the methods that have both. The methods disagree on it if two put it in opposite orders, each by more than any stated margin, and it's otherwise too close to tell if one is within that margin. Signs are counted likewise. A percentage is null where the mean size is within the margin. Agreement between methods doesn't show that they're right.", "quantities": [{"quantity": "the threshold at 0 K of dissociative attachment, with the electron on what is lost, in eV", "methods_and_checks": ["A threshold is the least energy that an electron has to bring for the parts at rest, with no barrier or resonance calculated, and a negative one means that the step gives out energy. Single points in PySCF, in a triple-zeta basis with diffuse functions (quadruple zeta for CCSD(T)), on ωB97X-D3(BJ) structures, with a shared spin–orbit shift and, unless the value is vertical, zero-point energy. A member may never have been made. Each ion has the lowest form that any start reached. Other isomers weren't searched for, and may lie lower. Thresholds of attachment aren't checked against measurements."], "members": [{"member": "e⁻ + SnEt2 → SnEt + C2H5⁻", "ωB97M-V": 2.39, "PBE0-D3(BJ)": 2.46, "r²SCAN-D4": 2.37, "B2GP-PLYP-D3(BJ)": 2.47, "CCSD(T)": 2.42}, {"member": "e⁻ + SnEt2Cl → SnEtCl + C2H5⁻", "ωB97M-V": 1.49, "PBE0-D3(BJ)": 1.65, "r²SCAN-D4": 1.63, "B2GP-PLYP-D3(BJ)": 1.52, "CCSD(T)": 1.48}, {"member": "e⁻ + SnEt2Cl2 → SnEtCl2 + C2H5⁻", "ωB97M-V": 2.95, "PBE0-D3(BJ)": 2.95, "r²SCAN-D4": 2.79, "B2GP-PLYP-D3(BJ)": 3.0, "CCSD(T)": 3.01}], "agreement": {"margin": 0.05, "all methods": {"on_each_member's_sign": {"agree": 3, "disagree": 0}, "on_each_pair's_order": {"agree": 3, "disagree": 0}}, "PBE0-D3(BJ) against ωB97M-V": {"on_each_member's_sign": {"agree": 3, "disagree": 0}, "on_each_pair's_order": {"agree": 3, "disagree": 0}, "mean_difference": 0.0767, "mean_absolute_difference_as_percent_of_the_mean_size": 3.4, "mean_absolute_difference_in_changes_between_members_as_percent_of_their_mean_size": 11.0}, "r²SCAN-D4 against ωB97M-V": {"on_each_member's_sign": {"agree": 3, "disagree": 0}, "on_each_pair's_order": {"agree": 3, "disagree": 0}, "mean_difference": -0.0133, "mean_absolute_difference_as_percent_of_the_mean_size": 4.7, "mean_absolute_difference_in_changes_between_members_as_percent_of_their_mean_size": 20.5}, "B2GP-PLYP-D3(BJ) against ωB97M-V": {"on_each_member's_sign": {"agree": 3, "disagree": 0}, "on_each_pair's_order": {"agree": 3, "disagree": 0}, "mean_difference": 0.0533, "mean_absolute_difference_as_percent_of_the_mean_size": 2.3, "mean_absolute_difference_in_changes_between_members_as_percent_of_their_mean_size": 3.4}, "CCSD(T) against ωB97M-V": {"on_each_member's_sign": {"agree": 3, "disagree": 0}, "on_each_pair's_order": {"agree": 3, "disagree": 0}, "mean_difference": 0.0267, "mean_absolute_difference_as_percent_of_the_mean_size": 1.5, "mean_absolute_difference_in_changes_between_members_as_percent_of_their_mean_size": 4.8}}}, {"quantity": "the threshold at 0 K of dissociative ionisation, in eV", "methods_and_checks": ["A threshold is the least energy that an electron has to bring for the parts at rest, with no barrier or resonance calculated, and a negative one means that the step gives out energy. Single points in PySCF, in a triple-zeta basis with diffuse functions (quadruple zeta for CCSD(T)), on ωB97X-D3(BJ) structures, with a shared spin–orbit shift and, unless the value is vertical, zero-point energy. A member may never have been made. Each ion has the lowest form that any start reached. Other isomers weren't searched for, and may lie lower. The check that follows covers only the members that are marked as within it. On 16 measured thresholds of dissociative ionisation (of halomethanes, three hydrides and three carbonyls), ωB97M-V is off by a mean of 0.25 eV (2.1%), which passes the limit of 3% that was set beforehand, as do its trends."], "members": [{"member": "e⁻ + SnEt2 → SnEt⁺ + C2H5 + 2 e⁻", "ωB97M-V": 8.81, "PBE0-D3(BJ)": 8.78, "r²SCAN-D4": 8.72, "B2GP-PLYP-D3(BJ)": 8.78, "CCSD(T)": 8.9}, {"member": "e⁻ + SnEt2Cl → SnEtCl⁺ + C2H5 + 2 e⁻", "ωB97M-V": 9.36, "PBE0-D3(BJ)": 9.24, "r²SCAN-D4": 9.08, "B2GP-PLYP-D3(BJ)": 9.26, "CCSD(T)": 9.45}, {"member": "e⁻ + SnEt2Cl2 → SnEtCl2⁺ + C2H5 + 2 e⁻", "ωB97M-V": 10.37, "PBE0-D3(BJ)": 10.22, "r²SCAN-D4": 10.09, "B2GP-PLYP-D3(BJ)": 10.31, "CCSD(T)": 10.45}], "agreement": {"margin": 0.05, "all methods": {"on_each_member's_sign": {"agree": 3, "disagree": 0}, "on_each_pair's_order": {"agree": 3, "disagree": 0}}, "PBE0-D3(BJ) against ωB97M-V": {"on_each_member's_sign": {"agree": 3, "disagree": 0}, "on_each_pair's_order": {"agree": 3, "disagree": 0}, "mean_difference": -0.1, "mean_absolute_difference_as_percent_of_the_mean_size": 1.1, "mean_absolute_difference_in_changes_between_members_as_percent_of_their_mean_size": 7.7}, "r²SCAN-D4 against ωB97M-V": {"on_each_member's_sign": {"agree": 3, "disagree": 0}, "on_each_pair's_order": {"agree": 3, "disagree": 0}, "mean_difference": -0.217, "mean_absolute_difference_as_percent_of_the_mean_size": 2.3, "mean_absolute_difference_in_changes_between_members_as_percent_of_their_mean_size": 12.2}, "B2GP-PLYP-D3(BJ) against ωB97M-V": {"on_each_member's_sign": {"agree": 3, "disagree": 0}, "on_each_pair's_order": {"agree": 3, "disagree": 0}, "mean_difference": -0.0633, "mean_absolute_difference_as_percent_of_the_mean_size": 0.7, "mean_absolute_difference_in_changes_between_members_as_percent_of_their_mean_size": 4.5}, "CCSD(T) against ωB97M-V": {"on_each_member's_sign": {"agree": 3, "disagree": 0}, "on_each_pair's_order": {"agree": 3, "disagree": 0}, "mean_difference": 0.0867, "mean_absolute_difference_as_percent_of_the_mean_size": 0.9, "mean_absolute_difference_in_changes_between_members_as_percent_of_their_mean_size": 0.6}}}, {"quantity": "the threshold at 0 K of dissociative attachment, with the electron on what remains, in eV", "methods_and_checks": ["A threshold is the least energy that an electron has to bring for the parts at rest, with no barrier or resonance calculated, and a negative one means that the step gives out energy. Single points in PySCF, in a triple-zeta basis with diffuse functions (quadruple zeta for CCSD(T)), on ωB97X-D3(BJ) structures, with a shared spin–orbit shift and, unless the value is vertical, zero-point energy. A member may never have been made. Each ion has the lowest form that any start reached. Other isomers weren't searched for, and may lie lower. Thresholds of attachment aren't checked against measurements."], "members": [{"member": "e⁻ + SnEt2 → SnEt⁻ + C2H5", "ωB97M-V": 1.28, "PBE0-D3(BJ)": 1.09, "r²SCAN-D4": 0.83, "B2GP-PLYP-D3(BJ)": 1.24, "CCSD(T)": 1.22}, {"member": "e⁻ + SnEt2Cl → SnEtCl⁻ + C2H5", "ωB97M-V": 0.01, "PBE0-D3(BJ)": -0.01, "r²SCAN-D4": -0.16, "B2GP-PLYP-D3(BJ)": -0.02, "CCSD(T)": 0.0}, {"member": "e⁻ + SnEt2Cl2 → SnEtCl2⁻ + C2H5", "ωB97M-V": -0.37, "PBE0-D3(BJ)": -0.38, "r²SCAN-D4": -0.57, "B2GP-PLYP-D3(BJ)": -0.4, "CCSD(T)": -0.33}], "agreement": {"margin": 0.05, "all methods": {"on_each_member's_sign": {"agree": 2, "disagree": 0, "too_close_to_tell": 1}, "on_each_pair's_order": {"agree": 3, "disagree": 0}}, "PBE0-D3(BJ) against ωB97M-V": {"on_each_member's_sign": {"agree": 2, "disagree": 0, "too_close_to_tell": 1}, "on_each_pair's_order": {"agree": 3, "disagree": 0}, "mean_difference": -0.0733, "mean_absolute_difference_as_percent_of_the_mean_size": 13.3, "mean_absolute_difference_in_changes_between_members_as_percent_of_their_mean_size": 10.9}, "r²SCAN-D4 against ωB97M-V": {"on_each_member's_sign": {"agree": 2, "disagree": 0, "too_close_to_tell": 1}, "on_each_pair's_order": {"agree": 3, "disagree": 0}, "mean_difference": -0.273, "mean_absolute_difference_as_percent_of_the_mean_size": 49.4, "mean_absolute_difference_in_changes_between_members_as_percent_of_their_mean_size": 17.0}, "B2GP-PLYP-D3(BJ) against ωB97M-V": {"on_each_member's_sign": {"agree": 2, "disagree": 0, "too_close_to_tell": 1}, "on_each_pair's_order": {"agree": 3, "disagree": 0}, "mean_difference": -0.0333, "mean_absolute_difference_as_percent_of_the_mean_size": 6.0, "mean_absolute_difference_in_changes_between_members_as_percent_of_their_mean_size": 0.6}, "CCSD(T) against ωB97M-V": {"on_each_member's_sign": {"agree": 2, "disagree": 0, "too_close_to_tell": 1}, "on_each_pair's_order": {"agree": 3, "disagree": 0}, "mean_difference": -0.01, "mean_absolute_difference_as_percent_of_the_mean_size": 6.6, "mean_absolute_difference_in_changes_between_members_as_percent_of_their_mean_size": 6.1}}}]}